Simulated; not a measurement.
{"formula": "Ra2YCu2CoO7", "space_group": "Pmmm", "property": "a calculation that gave no result", "of": {"calculation": "magnetocrystalline anisotropy", "settings": {"functional": "r2SCAN", "self-consistent": false}}, "method": {"name": "magnetocrystalline anisotropy, for the crystal as relaxed in r²SCAN+U (U = 3 eV on Cu and 2.3 eV on Co)", "program": "dft"}, "notes": ["The remaining notes are on the crystal's structure and ground state.", "Nearly all the compounds of Ra from which the hull is built are copies of like elements' compounds, so a missing competing phase is likelier than usual.", "In our tests on ten oxides and oxychlorides of divalent Cu, the gap in r²SCAN with a U missed measured ones by 0.4 eV on average, and was from 1.0 too narrow to 0.4 too wide.", "r²SCAN+U can choose the wrong magnetic order, or give one to a crystal that really has none.", "Where Cu is beyond divalent, the gap and the moments can be false: r²SCAN with a U gave both to LaCuO₃, whose films are paramagnetic metals (Wang et al., arXiv:2504.07369, 2025)."], "structure": {"cell": {"a": 3.891, "b": 3.886, "c": 12.06}, "sites": [["Ra", "2q", 0, 0, 0.3118], ["Y", "1a", 0, 0, 0], ["Cu", "2t", 0.5, 0.5, 0.1318], ["Co", "1h", 0.5, 0.5, 0.5], ["O", "1d", 0.5, 0, 0.5], ["O", "2r", 0, 0.5, 0.118], ["O", "2s", 0.5, 0, 0.1171], ["O", "2t", 0.5, 0.5, 0.3513]], "relaxed_in": "r²SCAN+U (U = 3 eV on Cu and 2.3 eV on Co)", "starting_structure": "a guess, made by putting other elements into another crystal's structure, with its cell estimated from like compounds, by learned potentials and a fit to DFT's volumes"}, "ground_state": {"method": "r²SCAN+U", "program": "dft", "energy_above_hull_meV_per_atom": 41, "magnetic_order": "antiferromagnetic"}, "notes_on_the_results": {"notes": ["The anisotropy is not settled, since the spins' response to spin–orbit coupling comes out unstable. An unstable response may be the method's fault, or the calculated collinear order may be no minimum."]}, "run_times": {"this_calculation": ["r²SCAN single point with force-theorem magnetic anisotropy, stopped by an error, 3 runs (26 atoms, 48 k-points, spin-polarised): 4.3 to 10 min each on 16 vCPUs (Intel Xeon), summing to 25 min."]}}